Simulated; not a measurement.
{"formula": "CuAlTeS", "space_group": "I2_12_12_1", "property": "piezoelectric response", "method": {"name": "r²SCAN, from the Berry phases and stresses of strained cells, the Born charges and the vibrations at Γ, at 0 K", "program": "dft", "known_error": "In our tests of r²SCAN on three crystals like wurtzite, d₃₃ was 2 to 20% from the measured one, and a soft crystal's coefficients, or those whose electrons' and atoms' parts largely cancel, can be much further off."}, "notes": ["The coefficients are the independent ones of one domain, in Voigt's notation, with x along a and y in the plane of a and b. e is for a held strain, and d for a free crystal. Both change sign in the inverted crystal.", "The values leave out spin–orbit coupling.", "The remaining notes are on the crystal's structure and ground state.", "r²SCAN puts Cu's and Ag's filled d levels too high, so such a compound's gap is typically 0.6 to 1.1 eV too narrow, and can close."], "caution": "Some of these results are doubtful; see the notes after them.", "values": {"largest_longitudinal_e_C_per_m2": 0.04, "largest_longitudinal_d_pC_per_N": 0.4, "largest_shear_d_pC_per_N": 0.9, "size_of_hydrostatic_d_pC_per_N": 0.0, "largest_longitudinal_g_mV_m_per_N": 5.0, "largest_thickness_coupling_k2_percent": 0.0, "largest_shear_thickness_coupling_k2_percent": 0.0, "largest_clamped_film_e31f_C_per_m2": 0.04, "largest_harvesting_figure_GPa": 0.02, "e_C_per_m2": {"e14": -0.04, "e25": -0.02, "e36": -0.03}, "d_pC_per_N": {"d14": -0.9, "d25": -0.5, "d36": -0.8}, "elastic_constants_GPa": {"C11": 95.9, "C12": 53.9, "C13": 55.2, "C22": 88.8, "C23": 55.0, "C33": 95.1, "C44": 41.8, "C55": 39.9, "C66": 43.5}}, "structure": {"cell": {"a": 5.676, "b": 5.689, "c": 11.198}, "sites": [["Cu", "4c", 0, 0.25, 0.1009], ["Al", "4c", 0, 0.25, 0.6105], ["Te", "4a", 0.2376, 0, 0.25], ["S", "4b", 0.25, 0.5139, 0]], "relaxed_in": "r²SCAN", "starting_structure": "a calculated one from the Open Quantum Materials Database"}, "ground_state": {"method": "r²SCAN", "program": "dft", "energy_above_hull_meV_per_atom": 71, "magnetic_order": "none"}, "notes_on_the_results": {"notes": ["The longitudinal e is largest in size along (x, y, z) = (0.58, 0.58, 0.58), at −0.04 C/m². Of that, +0.65 comes from the electrons with the atoms held, and −0.69 from the atoms' shifts.", "A plate's most nearly longitudinal thickness vibration has a coupling k² of under 0.1%, however the plate is cut. A shear thickness vibration's k² is under 0.1% in any cut.", "In a film that its substrate holds in the plane, the transverse coefficient e₃₁,f, which is the charge on its faces for a stretch in the plane, is up to 0.04 C/m² in size, with the film's normal along a. The harvesting figure e₃₁,f²/ε is under 0.1 GPa.", "In size, the largest longitudinal d is 0.4 pC/N, along (x, y, z) = (0.58, 0.58, 0.58). The largest voltage coefficient g of a plate with electrodes on its faces, which is d over the free crystal's permittivity, both along its normal, is 5.0 mV m/N, along (x, y, z) = (0.58, 0.58, 0.57). The largest shear coefficient of any cut is 0.9 pC/N in size, with the field along a, and the shear in the plane normal to the field. The crystal isn't polar, so an equal pressure on all sides gives no polarisation.", "No total e here reaches 0.1 C/m², and two programs' values can differ by 0.02 C/m², so e and the figures that follow from it are rough."]}, "run_times": {"this_property": ["r²SCAN DFPT Γ-point phonons, permittivity and Born charges with their ground state (8 atoms, 128 k-points, further k-points of its own for the field's response): 56 s on 16 vCPUs (AMD EPYC).", "r²SCAN single point with Berry-phase polarisation, 7 runs (8 atoms, 6×6×6 k-mesh): 18 to 36 s each on 4 vCPUs (AMD EPYC), summing to 3.3 min.", "Together these used 28 vCPU-minutes."]}}